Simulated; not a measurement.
{"material": "amorphous Al₂O₃", "defect": "F in place of O", "method": "These results are calculated by density functional theory, in the hybrid HSE06 unless a key names another functional. The film is modelled by 6 periodic cells, with no surface, which were chosen from 8 for a low energy and a wide gap. First the learned potential PET-MAD-S 1.6 quenched them from the melt at about 60 K/ps, with springs to keep hot anions from pairing. r²SCAN then aged each by keeping whichever of over 100 local disturbances lowered it, and r²SCAN+rVV10 relaxed it to zero stress. Plain r²SCAN then relaxed its atoms once more. Each site is a random O atom of a cell. The film only relaxes about the defect, and isn't melted or annealed with it, so an impurity that was there during growth may be bonded otherwise. Our plane-wave PAW DFT code relaxed each charge at fixed volume and spin, first in r²SCAN (500 eV) from distorted starts and from the neighbouring charges' structures, and then in HSE06 (450 eV) from the best of those, at the k-point (¼, ¼, ¼), with Γ too for the band edges. Spin–orbit coupling and zero-point motion are left out. Charged cells have Kumagai and Oba's correction, and vertical levels that of Gake et al., both in our own code, with the film's dielectric constants from perturbation theory in r²SCAN, at Γ in one to three of its cells.", "known_error": "In our tests, mostly on vacancies, H and main-group guests in oxides and nitrides, a site's thermodynamic level in HSE06 moved by 0.05 eV in VASP at the same structures (root mean square), by 0.2 in a cell four times as large, and by 0.2 with 60% more starts, which moved a mean of six sites by 0.1. Most hardly moved, and a few by 1 eV or more. Those starts moved HSE06's vertical levels by 0.4 eV, and formation energies in both HSE06 and r²SCAN by 0.2, apart from two sites in Si₃N₄. Where we compared them, HSE06's gaps of such cells lay from about 1.5 eV under measured ones (SiO₂ and AlN) to about 1 over (Nb₂O₅), so whether a level near an edge is in a real film's gap isn't settled.", "check_against_measurements": "In HSE06, eleven vertical levels in amorphous oxides were 0.9 eV from measured absorption, photoemission and detrapping energies (root mean square), which misses our bar of 0.6, though an absorption also has the attraction that these leave out. The error in a change was 1.2 eV, against 2.1 for predicting none. HSE06's thermodynamic levels in two silicate glasses failed against redox potentials in melts: under 80% of pairs were in order, and changes were worse than predicting none. A melt compensates each charge and these cells don't, and the errors follow the defect's charge, by about 1 eV for each unit.", "definitions": "A level is the Fermi level at which two relaxed charges are equal in energy, whatever barrier lies between them. A vertical level keeps the atoms of its first charge, and has no attraction between electron and hole. Each method's edges are its own highest filled and lowest empty levels of the same cell with nothing added. They can be tail states, and they and the film's own traps can lie on the miscoordinated atoms that a fast quench leaves. U is the level at which a charge gains an electron less that at which it loses one. It is given only at sites where every carrier is on or beside the defect, so its mean needn't be the difference of the mean levels. A carrier counts as spread if under about half of it lies in a sphere of 15 atoms' volume. So small a cell can't hold a shallow, hydrogen-like state. A state with no unpaired electron is spin-restricted. Each method has its own state of each charge, which is the lowest that it found, except that one with a spread carrier has to be 0.7 eV lower to count, and one with a carrier trapped elsewhere 0.5 eV. Charges that weren't tried can be lower, as the film itself can trap further carriers. A bond is any contact within 0.45 Å of the covalent radii's sum that no third atom bridges at over 80°. Formation energies have the Fermi level at the method's own valence edge, and exchange atoms with F₂ molecules and O₂ molecules. They leave out what the glass itself gained, where undoing the defect shows a gain. An atom's spin or share is that in its Voronoi cell.", "charges_tried": ["+1", "0", "−1"], "site": "1 of 6", "place_angstrom": [5.26, 9.76, 6.36], "bonds_of_the_O_that_was_there_in_r2scan": "Al at 1.80, Al at 1.81, Al at 1.82 Å", "the_host_cells_atoms_by_number_of_bonds_in_r2scan": {"Al": {"4": 16, "5": 25, "6": 3}, "O": {"3": 57, "4": 9}}, "structure_before_relaxing_made_from_the_r2scan_host": {"lattice_angstrom": [[10.449, 0.259, -0.019], [0.262, 10.756, 0.165], [-0.018, 0.166, 10.526]], "positions_angstrom": {"Al1": [6.58, 10.98, 6.12], "Al2": [1.52, 3.31, 2.31], "Al3": [10.37, 10.93, 10.51], "Al4": [8.77, 9.14, 6.63], "Al5": [0.96, 8.06, 4.69], "Al6": [7.98, 6.15, 5.68], "Al7": [7.41, 5.79, 0.95], "Al8": [1.61, 1.05, 4.25], "Al9": [8.69, 9.91, 3.99], "Al10": [6.87, 8.11, 9.58], "Al11": [3.22, 6.97, 6.41], "Al12": [0.59, 3.12, 9.96], "Al13": [7.49, 10.69, 8.89], "Al14": [1.97, 8.17, 0.34], "Al15": [7.81, 3.78, 6.49], "Al16": [9.69, 1.61, 2.25], "Al17": [3.84, 7.44, 8.91], "Al18": [6.01, 8.2, 6.85], "Al19": [8.77, 5.45, 8.91], "Al20": [4.64, 2.1, 4.0], "Al21": [2.36, 0.94, 8.54], "Al22": [9.95, 7.95, 9.27], "Al23": [9.3, 7.01, 3.03], "Al24": [0.28, 5.63, 0.72], "Al25": [6.92, 1.86, 1.5], "Al26": [3.53, 3.02, 10.41], "Al27": [8.29, 2.46, 8.82], "Al28": [2.07, 0.73, 1.0], "Al29": [0.48, 2.52, 6.94], "Al30": [1.43, 8.69, 7.69], "Al31": [2.34, 6.33, 3.1], "Al32": [4.79, 7.46, 1.51], "Al33": [3.37, 9.71, 3.6], "Al34": [5.03, 2.28, 7.23], "Al35": [3.55, 10.23, 6.75], "Al36": [7.92, 4.07, 3.42], "Al37": [2.69, 4.0, 5.0], "Al38": [4.94, 5.2, 5.42], "Al39": [5.03, 4.35, 2.28], "Al40": [3.0, 4.25, 7.91], "Al41": [9.11, 1.53, 5.36], "Al42": [6.05, 3.78, 9.64], "Al43": [5.94, 10.16, 3.1], "Al44": [8.3, 9.64, 1.15], "O45": [1.94, 4.58, 3.37], "O46": [7.37, 9.26, 7.85], "O47": [2.87, 2.28, 4.47], "O48": [5.61, 1.81, 5.51], "O49": [8.24, 3.07, 4.85], "O50": [7.26, 5.09, 9.97], "O51": [0.45, 1.38, 5.6], "O52": [5.01, 6.96, 5.99], "O53": [10.07, 8.86, 7.75], "O54": [2.48, 8.13, 3.67], "O55": [6.75, 4.95, 2.36], "O56": [8.8, 0.74, 9.12], "O57": [8.7, 5.3, 7.07], "O58": [3.09, 5.77, 5.11], "O59": [8.58, 5.74, 4.06], "O60": [0.42, 1.44, 0.49], "O61": [3.13, 1.2, 10.1], "O62": [4.38, 0.35, 3.52], "O63": [6.9, 3.4, 7.97], "O64": [2.2, 10.81, 2.81], "O65": [1.96, 10.34, 7.85], "O66": [0.55, 2.14, 3.14], "O67": [9.4, 3.76, 9.33], "O68": [7.03, 10.84, 1.94], "O69": [7.63, 7.79, 6.01], "O70": [8.44, 10.92, 6.26], "O71": [6.68, 4.94, 5.61], "O72": [0.93, 1.95, 8.52], "O73": [2.21, 3.86, 9.5], "O74": [0.57, 3.97, 1.0], "O75": [9.1, 6.2, 1.45], "O76": [1.55, 7.63, 6.25], "O77": [3.39, 8.48, 7.52], "O78": [3.28, 6.01, 8.01], "O79": [5.64, 2.51, 2.51], "O80": [9.16, 0.23, 1.28], "O81": [1.66, 3.81, 6.61], "O82": [7.11, 9.7, 10.31], "O83": [8.29, 7.22, 9.16], "O84": [4.59, 4.06, 4.02], "O85": [6.38, 7.2, 0.72], "O86": [4.09, 6.06, 2.31], "O87": [1.51, 6.75, 1.33], "O88": [4.86, 3.98, 0.5], "O89": [4.51, 3.19, 8.81], "O90": [9.11, 2.58, 7.05], "O91": [0.46, 6.75, 3.66], "O92": [5.56, 7.6, 8.55], "O93": [9.7, 9.16, 10.57], "O94": [8.35, 2.8, 2.16], "O95": [4.81, 8.87, 2.59], "O96": [3.57, 1.15, 7.28], "O97": [8.56, 8.64, 2.68], "O98": [4.19, 3.9, 6.51], "O99": [6.98, 2.36, 10.28], "O100": [3.71, 7.99, 10.61], "O101": [1.62, 10.07, 10.91], "O102": [6.21, 0.95, 7.76], "O103": [2.65, 10.26, 5.2], "O104": [9.19, 0.72, 3.74], "O105": [2.79, 2.45, 1.48], "O106": [7.01, 10.05, 4.48], "O107": [9.82, 9.03, 5.05], "O108": [10.35, 6.18, 9.54], "O109": [1.44, 7.9, 9.27], "F110": [5.26, 9.76, 6.36]}}, "gap_in_hse06_ev": 5.67, "gap_in_r2scan_ev": 4.57, "levels": [{"charges": "+1/0", "above_valence_edge_in_hse06_ev": 5.62, "below_conduction_edge_in_hse06_ev": 0.05, "above_valence_edge_in_r2scan_ev": 4.73, "notes_on_hse06": ["Here a carrier lies mainly on the film's atoms beyond the defect's first neighbours at charge 0, in a trap that the film has anyway or that the defect made."]}, {"charges": "0/−1", "above_valence_edge_in_hse06_ev": 5.47, "below_conduction_edge_in_hse06_ev": 0.2, "above_valence_edge_in_r2scan_ev": 4.68, "notes_on_hse06": ["Here a carrier lies mainly on the film's atoms beyond the defect's first neighbours at charge 0 and −1, in a trap that the film has anyway or that the defect made."]}, {"charges": "+1/−1", "above_valence_edge_in_hse06_ev": 5.54, "below_conduction_edge_in_hse06_ev": 0.13, "above_valence_edge_in_r2scan_ev": 4.7, "notes_on_hse06": ["Here a carrier lies mainly on the film's atoms beyond the defect's first neighbours at charge −1, in a trap that the film has anyway or that the defect made."]}], "states_in_hse06": [{"charge": "+1", "unpaired_electrons": 0, "lowest_of_the_charges_tried_at_fermi_levels": "below 5.54 eV", "formation_energy_in_hse06_ev": -3.38, "formation_energy_in_r2scan_ev": -2.49, "correction_included_in_hse06_ev": 0.21, "bonds_of_the_added_F": "Al at 1.95, Al at 1.95, Al at 2.01 Å", "unpaired_electrons_tried_in_either_method": [0], "starts": {"HSE06": 1, "r²SCAN": 7}, "largest_force_ev_per_angstrom": 0.019, "relaxed_positions_of_atoms_that_moved_over_0.15_angstrom": {"Al1": [6.73, 11.0, 6.22], "Al10": [6.7, 8.01, 9.77], "Al17": [3.66, 7.55, 8.93], "Al18": [6.1, 8.1, 6.93], "Al22": [9.71, 7.98, 9.27], "Al35": [3.36, 10.26, 6.74], "O46": [7.27, 9.44, 7.6], "O83": [8.1, 7.27, 9.07], "O92": [5.46, 7.73, 8.61], "O108": [10.24, 6.3, 9.54], "O109": [1.73, 7.87, 9.21]}}, {"charge": "0", "unpaired_electrons": 1, "carriers": "some trapped elsewhere in the film", "formation_energy_in_hse06_ev": 2.24, "formation_energy_in_r2scan_ev": 2.24, "bonds_of_the_added_F": "Al at 1.95, Al at 1.96, Al at 2.03 Å", "atoms_with_most_spin": [{"atom": "Al14", "spin": 0.38, "from_the_added_atom_angstrom": 5.8, "bonds": "O at 1.81, O at 1.86, O at 1.87, O at 1.94 Å"}], "unpaired_electrons_tried_in_either_method": [1], "starts": {"HSE06": 3, "r²SCAN": 10}, "largest_force_ev_per_angstrom": 0.027, "relaxed_positions_of_atoms_that_moved_over_0.15_angstrom": {"Al10": [6.67, 8.01, 9.76], "Al14": [2.11, 8.32, 0.43], "Al17": [3.66, 7.51, 8.91], "Al21": [2.21, 0.68, 8.73], "Al22": [9.7, 7.99, 9.3], "Al33": [3.31, 9.65, 3.45], "Al34": [4.87, 2.16, 7.23], "Al35": [3.28, 10.24, 6.7], "O46": [7.26, 9.45, 7.58], "O48": [5.52, 1.67, 5.52], "O65": [1.77, 10.29, 7.72], "O77": [3.41, 8.53, 7.38], "O83": [8.1, 7.27, 9.1], "O95": [4.88, 8.77, 2.72], "O96": [3.48, 0.98, 7.4], "O101": [1.63, 10.3, 10.45], "O108": [10.25, 6.32, 9.52], "O109": [1.78, 7.91, 9.27]}}, {"charge": "−1", "unpaired_electrons": 0, "carriers": "some trapped elsewhere in the film", "lowest_of_the_charges_tried_at_fermi_levels": "above 5.54 eV", "formation_energy_in_hse06_ev": 7.71, "formation_energy_in_r2scan_ev": 6.92, "correction_included_in_hse06_ev": 0.39, "bonds_of_the_added_F": "Al at 1.92, Al at 1.94, Al at 2.08 Å", "trapped_pairs": [{"what": "a pair of electrons", "mainly_on": [{"atom": "Al14", "share": 0.3, "from_the_added_atom_angstrom": 5.7, "bonds": "O at 1.88, O at 1.88, O at 1.94, O at 2.04 Å"}, {"atom": "Al33", "share": 0.18, "from_the_added_atom_angstrom": 3.7, "bonds": "O at 1.85, O at 1.88, O at 1.99, O at 2.06, O at 2.09 Å"}]}], "other_minima": [{"uncorrected_energy_over_this_in_hse06_ev": 0.54, "unpaired_electrons": 2}], "unpaired_electrons_tried_in_either_method": [0, 2], "starts": {"HSE06": 2, "r²SCAN": 20}, "largest_force_ev_per_angstrom": 0.021, "relaxed_positions_of_atoms_that_moved_over_0.15_angstrom": {"Al3": [10.27, 11.01, 10.43], "Al10": [6.63, 8.01, 9.77], "Al14": [2.3, 8.41, 0.54], "Al17": [3.67, 7.51, 8.9], "Al21": [2.15, 0.65, 8.72], "Al22": [9.64, 8.02, 9.34], "Al33": [3.18, 9.59, 3.18], "Al34": [4.81, 2.13, 7.2], "Al35": [3.22, 10.23, 6.64], "O46": [7.27, 9.46, 7.58], "O48": [5.46, 1.63, 5.48], "O54": [2.53, 7.99, 3.84], "O62": [4.24, 0.29, 3.3], "O64": [1.88, 10.88, 2.76], "O65": [1.73, 10.28, 7.68], "O66": [0.47, 2.3, 3.18], "O76": [1.48, 7.51, 6.33], "O77": [3.41, 8.54, 7.35], "O80": [9.06, 0.31, 1.2], "O83": [8.07, 7.27, 9.12], "O85": [6.43, 7.14, 0.87], "O95": [5.01, 8.65, 2.82], "O96": [3.43, 0.96, 7.37], "O100": [3.98, 7.92, 10.6], "O101": [1.56, 10.35, 10.36], "O103": [2.57, 10.24, 5.03], "O108": [10.25, 6.36, 9.53], "O109": [1.88, 7.96, 9.33]}}]}